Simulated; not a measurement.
{"formula": "ZrSe3", "space_group": "P2_1/m", "property": "the gap in a hybrid whose exact exchange follows the crystal's screening at every distance", "method": {"name": "a range-separated dielectric-dependent hybrid, starting from the crystal as relaxed in r²SCAN+rVV10", "program": "dft", "run_in": "DD-RSH-CAM with spin–orbit coupling", "in_general": "DD-RSH-CAM (Chen et al., 2018, Phys. Rev. Materials 2, 073803) has full exact exchange at short range, and at long range a share 1/ε∞, by r²SCAN. Elements beyond Ni bring spin–orbit coupling, except beside some lanthanides. Zero-point motion is omitted. On 37 semiconductors without O or Cu, at measured cells, its mean error was 0.16 eV, and plain HSE06's 0.22. Many oxides' gaps are 0.5 to 1 eV too wide. The DFT code gives the permittivity, the screening and the levels. Our own scripts fit the range, and find the band edges, taking levels between the k-mesh's points from a like hybrid of shorter range.", "caveats": ["Where a band edge is made of d levels whose shell isn't full, DD-RSH-CAM's gap can be far too wide: by 1 to 3 eV in the monoxides from MnO to NiO (Liu et al., 2020, J. Phys.: Condens. Matter 32, 015502). In our tests it is 0.7 eV too wide in TiO₂, whose shell is empty, and in LiCoO₂, whose cobalt has no moment, it is 6.5 eV where HSE06 gives 4.2."]}, "notes": ["Where a band edge is made of d levels whose shell isn't full, DD-RSH-CAM's gap can be far too wide: by 1 to 3 eV in the monoxides from MnO to NiO (Liu et al., 2020, J. Phys.: Condens. Matter 32, 015502). In our tests it is 0.7 eV too wide in TiO₂, whose shell is empty, and in LiCoO₂, whose cobalt has no moment, it is 6.5 eV where HSE06 gives 4.2."], "caution": "Some of these results are doubtful; see the notes after them.", "structure": {"cell": {"a": 5.438, "b": 3.762, "c": 9.494, "beta": 97.56}, "sites": [["Zr", "2e", 0.2144, 0.25, 0.3435], ["Se", "2e", 0.0446, 0.25, 0.8267], ["Se", "2e", 0.6141, 0.25, 0.8326], ["Se", "2e", 0.737, 0.25, 0.4456]], "relaxed_in": "r²SCAN+rVV10", "starting_structure": "a measured one from the Crystallography Open Database"}, "values": {"band_gap_by_DD-RSH-CAM_in_eV": 1.03, "excess_of_the_least_direct_gap_over_the_band_gap_by_DD-RSH-CAM_in_eV": 0.36, "electronic_permittivity_by_r²SCAN": 9.3, "inverse_range_of_the_screening_in_Å⁻¹": 1.27}, "notes_on_the_results": {"notes": ["The DFT code calculated the crystal as relaxed in r²SCAN+rVV10, with no atom moved, and made its orbitals self-consistent in the dielectric-dependent hybrid DD-RSH-CAM. Here its share of exact exchange falls from 100% at short range to 10.8% at long range, and the rest is PBE's. The share is half way down when two electrons are 0.38 Å apart.", "The share at long range is the inverse of the electronic permittivity, which by perturbation theory in r²SCAN is 9.30, the mean of the principal values 6.38, 10.29 and 11.22. One share is a rough description of screening that differs so much by direction.", "The inverse range, μ = 1.27 Å⁻¹, is fitted to the screening, as calculated at 806 wavevectors in the random-phase approximation on r²SCAN's bands.", "Band gap in DD-RSH-CAM, with spin–orbit coupling: 1.03 eV, indirect, from Γ to the zone-boundary point k = (0.5, 0, 0). The least direct gap is 1.39 eV, at the zone-boundary point k = (0.5, 0, 0). Without the coupling the band gap is 1.11 eV. The change that the coupling makes was found on a coarser k-mesh. Here k is in the reciprocal axes of the conventional cell."]}, "run_times": {"this_calculation": ["r²SCAN DFPT permittivity and Born charges with their ground state (8 atoms, 120 k-points, 480-point k-mesh for the density and further k-points of its own for the field's response): 1.9 min on 16 vCPUs (AMD EPYC).", "RPA@r²SCAN dielectric matrix at one q-point with its ground state (8 atoms, 4 k-points, 803 empty bands, 150 eV screening cutoff): 14 s on 16 vCPUs (AMD EPYC).", "DD-RSH-CAM single point, 2 runs (8 atoms): 34 s (50 k-points) and 60 s (80 k-points) on 16 vCPUs (AMD EPYC).", "DD-RSH-CAM's screened stand-in single point with band energies, 2 runs (8 atoms): 73 s (50 k-points, bands at 7 k-points) and 11 min (80 k-points, bands at 6 k-points) on 16 vCPUs.", "r²SCAN+SOC single point with band energies (8 atoms, 72 k-points, with a search for the band edges over many further k-points): 10 s on 16 vCPUs (AMD EPYC).", "DD-RSH-CAM+SOC single point (8 atoms, 50 k-points): 7.3 min on 16 vCPUs (AMD EPYC).", "DD-RSH-CAM's screened stand-in+SOC single point with band energies (8 atoms, 50 k-points, bands at 2 k-points): 8.5 min on 16 vCPUs (Intel Xeon).", "Together these used 8.5 vCPU-hours."]}}